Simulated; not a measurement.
{"formula": "ScMgB4", "space_group": "Immm", "property": "plasma frequency and Fermi velocity", "method": {"name": "r²SCAN", "program": "The DFT code and BoltzTraP2 26.3.1", "known_error": "In our tests on 28 metals, its plasma frequencies missed the measured ones by 13% in the median and were mostly too high, most of all in the magnets Fe and FeSn, at 1.7 and 2.6 times the measured."}, "notes": ["BoltzTraP2 interpolated the bands from 561 irreducible k-points. The sums over the Fermi surface are at 300 K, without spin–orbit coupling. The plasma frequency is Drude's, unscreened. All electrons are taken to have one mean free path λ, which isn't calculated. Correlations that make electrons heavier are left out."], "values": {"plasma_frequency_eV": 3.5, "rms_fermi_velocity_1e5_m_per_s": 5.17, "resistivity_times_mean_free_path_1e-16_ohm_m2": 23.6, "lowest_plasma_frequency_eV": 2.54, "highest_plasma_frequency_eV": 4.72, "resistivity_times_mean_free_path_along_best_axis_1e-16_ohm_m2": 13.9, "resistivity_times_mean_free_path_along_worst_axis_1e-16_ohm_m2": 37.3}, "structure": {"cell": {"a": 3.114, "b": 5.344, "c": 7.091}, "sites": [["Sc", "2a", 0, 0, 0], ["Mg", "2c", 0.5, 0.5, 0], ["B", "8l", 0, 0.3303, 0.2551]], "relaxed_in": "r²SCAN", "starting_structure": "a calculated one from the Open Quantum Materials Database"}, "ground_state": {"method": "r²SCAN", "program": "dft", "energy_above_hull_meV_per_atom": 5, "magnetic_order": "none"}, "notes_on_the_results": {"notes": ["The plasma frequency is 4.72 eV along a, 2.83 along c and 2.54 along b, with a root mean square of 3.50. On their own k-mesh, these sums have 0.17 states per eV and atom at the Fermi level.", "The resistivity times λ is 13.9 × 10⁻¹⁶ Ω m² along a, 35.7 along c and 37.3 along b, with a harmonic mean of 23.6."]}, "run_times": {"this_property": ["r²SCAN single point with band energies, 2 runs (6 atoms, 864 k-points): 10 s (bands at 200 k-points) and 12 s (bands at 320 k-points) on 4 vCPUs (AMD EPYC).", "r²SCAN single point with band energies (6 atoms, 864 k-points, bands at 561 k-points): 5 s on 16 vCPUs (AMD EPYC).", "BoltzTraP2, band interpolation and Boltzmann transport, 2 runs (6 atoms, 4 bands): 8 s (200 irreducible k-points) and 8 s (561 irreducible k-points) on 4 vCPUs (AMD EPYC).", "Together these used 3.9 vCPU-minutes."]}}